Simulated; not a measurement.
{"material": "amorphous SiO₂/largely crystalline HfO₂ with an oxide layer of 75% U and 25% Yb", "family": "dipole layers between amorphous silica and largely crystalline hafnia", "design": {"dopant": "U", "codopant": "Yb", "share": 25}, "added_cations_1e14_per_cm2": {"U": 5.44, "Yb": 1.81}, "method": "Learned potentials made this structure. NEP89 quenched the two films, and PET-MAD relaxed them, and then, with every mass set to 25 u, melted the middle of the stack at 5000 K, held it at 3200 K for 4.5 ps, cooled it to 1400 K in 9 ps and then to 100 K, and relaxed it. r²SCAN in VASP at 420 eV (PAW, Γ point, dipole correction) then relaxed it for up to 12 steps, towards 0.12 eV/Å. Atoms tagged 0 stayed where the potentials put them, and those tagged 2 moved as one body. A threshold shift is the vacuum step of a blank, which is the same stack with a layer of HfO₂, less this stack's. The learned potential is poor for open 4f shells, so it melted Lu in place of Yb, and only the DFT relaxation tells the two apart. There Yb is trivalent, with its 4f electrons held in the core, so their levels are left out of the gap. Our DFT code has no PAW file of Eu, Gd or Yb with 4f in the core, so VASP calculated these cells. The undoped ones are our DFT code's.", "check_against_measurements": "This method missed its check: for six elements, differences between mean shifts were 0.32 V off, where 0.25 was allowed and predicting no change gives 0.44. That supports a large change's direction, and not its size. The other quantities are unchecked. No measured shift was compared for U. No measured shift was compared for Yb.", "limits": "There is no silicon channel, gate metal or fixed charge, and the layer was put at the interface by hand. The potentials have no explicit long-range electrostatics. PET-MAD's energies favour large dipoles more than r²SCAN's do, so it probably exaggerates differences between layers. The slab's free faces can set its gap. The melt's height is fixed by an assumed volume for each oxide, which the added thickness mostly repeats.", "note": "This is one small glass. Its step scatters from glass to glass by 0.6 to 1.2 V, depending on the layer, so only the mean of many is a prediction. A state's shares are of its weight inside VASP's PAW spheres, and another division would give other shares.", "zero_of_the_shifts": "The blank only adds HfO₂ to HfO₂, which should shift nothing, yet its vacuum step lies 0.26 ± 0.05 V from that of the stack with no layer, for an unknown cause. So the zero of these shifts is unsure by about that much, and those from the blank were mostly more negative than the measured ones. This layer's mean shift is negative from the blank and positive from the stack with no layer, so the calculation doesn't show which way it moves a threshold.", "threshold_shift_of_all_cells_V": {"mean": -0.079, "standard_error": 0.065, "cells": 127, "mean_from_the_stack_with_no_layer": 0.186}, "r2SCAN": {"vacuum_step_hafnia_less_silica_eV": -2.05, "slab_gap_eV": 0.797, "highest_filled_state_shares": {"Si": 0.01, "O": 0.94, "Hf": 0.03, "U": 0.02, "Yb": 0.01}, "lowest_empty_state_shares": {"Si": 0.0, "O": 0.04, "Hf": 0.0, "U": 0.96, "Yb": 0.0}, "threshold_shift_V": 0.522, "largest_force_left_eV_per_angstrom": 0.199, "dopants": {"U": {"effective_coordination_number": 4.56, "oxygen_bond_angstrom": 2.018, "share_of_its_oxygens_on_Si": 0.19, "share_of_its_oxygens_on_Hf": 0.58}, "Yb": {"effective_coordination_number": 4.8, "oxygen_bond_angstrom": 2.151, "share_of_its_oxygens_on_Si": 0.45, "share_of_its_oxygens_on_Hf": 0.55}}, "Si_O_Si_bridges": 40, "oxygens_on_one_Si": 16, "O_O_bonds": 0}, "structure_from_the_learned_potentials": {"cell_angstrom": [10.5, 10.5, 30.0], "elements": "Si O O O O O O O O O Si O Si O O Si Si Si O O O O Si O O O O O Si O O Si O O O Si Si O O O O O O O O Si O Si O O Si Si Si O Si Si Si Si O O Si O O Si O O O Si O O Si O O O Hf Hf Hf O O Hf Hf O O O O Hf O O O Hf O O Hf O O O Hf O O Hf Hf Hf O Hf O O O O Hf O Hf O O O Hf Hf O O O O Hf O Hf O Hf O O O O Hf O O O O O O O Hf O O O O Hf Hf U O O O O O U O O O O Yb O O O O U O O Yb O U U U O O O O O", "tags": "10111111100010110000100100100100111111000100100010111111100011001100011121121111111122221112121212122121122122222111212221212212122211211121122211111111111111111111111111111", "positions_angstrom": [[6.977, 4.129, 12.117], [1.604, 3.578, 8.592], [8.905, 1.747, 9.543], [5.053, 1.695, 12.896], [7.056, 5.759, 12.084], [8.338, 9.691, 9.767], [9.698, 8.418, 11.689], [8.4, 3.455, 11.556], [7.146, 8.32, 11.666], [5.848, 6.997, 8.955], [1.526, 3.075, 7.059], [8.261, 9.441, 5.328], [9.498, 2.952, 10.429], [1.726, 1.472, 6.994], [3.137, 2.738, 11.388], [0.856, 4.916, 9.329], [8.939, 3.014, 5.974], [4.393, 4.19, 7.001], [9.164, 0.213, 7.451], [5.529, 4.785, 5.943], [4.939, 1.119, 10.321], [5.599, 0.946, 6.157], [9.341, 0.075, 5.833], [10.368, 5.298, 17.111], [7.541, 5.536, 7.512], [2.897, 3.779, 6.396], [7.16, 1.294, 14.39], [0.413, 10.182, 5.572], [8.28, 0.438, 8.772], [3.27, 7.645, 8.271], [4.138, 5.215, 8.234], [7.196, 8.347, 5.96], [9.854, 4.304, 9.548], [8.381, 7.058, 9.704], [1.647, 0.709, 12.594], [1.231, 4.967, 16.163], [1.708, 7.976, 8.681], [5.026, 3.92, 16.585], [1.435, 9.415, 7.812], [3.192, 10.084, 5.923], [8.231, 4.339, 5.271], [2.526, 7.528, 12.464], [5.116, 2.912, 7.697], [6.744, 0.899, 8.486], [1.016, 6.375, 8.552], [7.1, 5.345, 5.953], [7.702, 2.66, 6.998], [7.386, 6.855, 8.456], [4.098, 9.122, 10.712], [7.171, 6.848, 5.272], [1.893, 1.626, 11.242], [4.295, 6.608, 8.974], [4.764, 2.278, 11.45], [10.096, 1.036, 15.173], [3.988, 10.449, 9.734], [6.617, 7.21, 12.716], [8.454, 8.372, 10.719], [1.708, 10.411, 6.555], [7.702, 8.119, 7.49], [9.097, 1.572, 5.182], [2.641, 0.56, 17.643], [6.545, 3.806, 13.634], [4.488, 10.1, 8.152], [6.295, 1.896, 7.295], [1.457, 8.432, 10.158], [2.472, 0.6, 10.049], [5.653, 8.899, 5.978], [4.717, 10.113, 6.543], [10.487, 3.394, 6.485], [1.383, 5.134, 10.905], [3.884, 7.74, 11.574], [3.88, 6.47, 10.537], [4.835, 5.881, 24.817], [9.291, 4.668, 19.405], [0.2, 9.09, 19.433], [6.274, 9.384, 23.291], [0.691, 5.983, 19.034], [0.509, 8.035, 17.512], [5.694, 9.165, 16.824], [7.557, 0.685, 20.683], [3.161, 7.378, 20.828], [3.861, 2.19, 20.295], [3.597, 9.902, 18.168], [3.962, 5.652, 21.207], [2.394, 5.883, 24.766], [1.024, 2.383, 23.285], [10.086, 9.383, 24.817], [5.159, 0.634, 22.999], [6.892, 3.655, 18.876], [5.16, 2.474, 18.41], [7.08, 8.271, 18.787], [10.408, 7.633, 23.003], [5.426, 2.545, 14.674], [5.16, 7.632, 23.004], [1.551, 0.667, 18.966], [10.41, 4.134, 23.001], [1.625, 1.912, 14.68], [2.394, 2.384, 24.759], [8.941, 2.196, 20.512], [8.94, 4.132, 24.394], [6.277, 2.383, 23.296], [7.749, 3.969, 20.696], [10.086, 5.882, 24.817], [5.256, 9.241, 19.089], [1.818, 0.297, 16.28], [5.16, 4.132, 23.003], [2.435, 0.631, 22.804], [2.28, 5.643, 17.252], [1.025, 5.884, 23.291], [2.394, 9.387, 24.764], [3.687, 4.131, 24.392], [7.645, 2.386, 24.773], [7.688, 4.128, 22.81], [8.984, 9.715, 20.398], [2.844, 4.035, 20.718], [7.867, 7.787, 20.556], [7.687, 0.638, 22.81], [1.38, 2.312, 21.183], [7.686, 7.633, 22.809], [4.835, 9.382, 24.815], [3.688, 0.631, 24.389], [6.13, 0.702, 19.183], [6.274, 5.882, 23.293], [4.251, 4.355, 19.003], [3.689, 7.631, 24.393], [7.644, 9.386, 24.764], [6.508, 9.328, 21.125], [2.437, 4.134, 22.805], [1.191, 9.606, 21.143], [8.939, 7.632, 24.393], [10.088, 2.382, 24.814], [10.408, 0.632, 22.999], [6.871, 5.936, 17.495], [1.473, 4.09, 19.221], [4.835, 2.38, 24.818], [1.792, 7.649, 19.437], [6.332, 1.831, 16.691], [2.708, 0.58, 20.766], [7.645, 5.884, 24.766], [4.829, 6.81, 16.131], [3.499, 2.073, 14.881], [2.437, 7.632, 22.809], [1.024, 9.383, 23.289], [8.94, 0.632, 24.394], [10.477, 9.356, 16.12], [9.696, 7.304, 19.772], [6.506, 2.431, 21.246], [1.294, 5.67, 14.71], [7.11, 5.913, 20.996], [4.481, 7.307, 19.088], [7.077, 8.018, 16.345], [1.368, 5.798, 21.093], [3.785, 4.805, 13.677], [8.771, 7.298, 16.28], [0.454, 2.337, 10.926], [1.059, 9.062, 12.086], [9.95, 10.25, 17.811], [5.016, 7.453, 12.665], [7.026, 7.482, 14.261], [0.52, 8.878, 14.411], [8.353, 4.534, 17.472], [9.166, 2.511, 17.626], [3.901, 9.392, 20.744], [0.164, 2.438, 19.3], [8.253, 9.821, 15.926], [4.53, 5.662, 17.535], [2.232, 5.092, 12.775], [8.238, 1.48, 15.932], [8.094, 3.771, 15.739], [5.757, 3.547, 11.151], [1.217, 3.354, 16.036], [3.457, 1.926, 17.608], [1.314, 3.391, 13.313]]}, "structure_after_r2SCAN": {"cell_angstrom": [10.5, 10.5, 30.0], "elements": "Si O O O O O O O O O Si O Si O O Si Si Si O O O O Si O O O O O Si O O Si O O O Si Si O O O O O O O O Si O Si O O Si Si Si O Si Si Si Si O O Si O O Si O O O Si O O Si O O O Hf Hf Hf O O Hf Hf O O O O Hf O O O Hf O O Hf O O O Hf O O Hf Hf Hf O Hf O O O O Hf O Hf O O O Hf Hf O O O O Hf O Hf O Hf O O O O Hf O O O O O O O Hf O O O O Hf Hf U O O O O O U O O O O Yb O O O O U O O Yb O U U U O O O O O", "tags": "10111111100010110000100100100100111111000100100010111111100011001100011121121111111122221112121212122121122122222111212221212212122211211121122211111111111111111111111111111", "positions_angstrom": [[7.103, 4.1, 12.006], [1.604, 3.578, 8.592], [8.94, 1.73, 9.535], [5.322, 1.623, 12.679], [7.132, 5.725, 11.933], [8.357, 9.686, 9.74], [9.785, 8.455, 11.613], [8.539, 3.432, 11.543], [7.218, 8.324, 11.608], [5.848, 6.997, 8.955], [1.526, 3.075, 7.059], [8.261, 9.441, 5.328], [9.578, 2.933, 10.374], [1.726, 1.472, 6.994], [3.282, 2.761, 11.258], [0.849, 4.931, 9.257], [8.939, 3.014, 5.974], [4.393, 4.19, 7.001], [9.164, 0.213, 7.451], [5.529, 4.785, 5.943], [4.98, 1.106, 10.198], [5.599, 0.946, 6.157], [9.341, 0.075, 5.833], [10.852, 5.151, 16.87], [7.541, 5.536, 7.512], [2.897, 3.779, 6.396], [7.585, 1.197, 14.014], [0.413, 10.182, 5.572], [8.28, 0.438, 8.772], [3.294, 7.634, 8.229], [4.138, 5.215, 8.234], [7.196, 8.347, 5.96], [9.861, 4.298, 9.492], [8.426, 7.045, 9.676], [1.851, 0.734, 12.512], [1.687, 4.77, 15.925], [1.722, 7.946, 8.597], [5.514, 3.703, 16.204], [1.435, 9.415, 7.812], [3.192, 10.084, 5.923], [8.231, 4.339, 5.271], [2.616, 7.498, 12.416], [5.116, 2.912, 7.697], [6.744, 0.899, 8.486], [1.011, 6.365, 8.444], [7.1, 5.345, 5.953], [7.702, 2.66, 6.998], [7.386, 6.855, 8.456], [4.141, 9.123, 10.716], [7.171, 6.848, 5.272], [2.002, 1.665, 11.15], [4.305, 6.604, 8.955], [4.912, 2.273, 11.296], [10.539, 0.799, 14.914], [4.018, 10.426, 9.699], [6.721, 7.154, 12.584], [8.528, 8.374, 10.662], [1.708, 10.411, 6.555], [7.702, 8.119, 7.49], [9.097, 1.572, 5.182], [3.169, 0.272, 17.359], [6.717, 3.765, 13.531], [4.488, 10.1, 8.152], [6.295, 1.896, 7.295], [1.524, 8.324, 10.097], [2.504, 0.571, 10.003], [5.653, 8.899, 5.978], [4.717, 10.113, 6.543], [10.487, 3.394, 6.485], [1.41, 5.134, 10.814], [3.975, 7.734, 11.564], [3.931, 6.444, 10.536], [5.549, 5.465, 24.432], [9.871, 4.271, 19.082], [0.809, 8.724, 19.103], [6.988, 8.968, 22.905], [1.306, 5.612, 18.769], [1.156, 7.846, 17.196], [6.121, 8.915, 16.719], [8.239, 0.286, 20.332], [3.794, 6.992, 20.474], [4.514, 1.769, 19.956], [4.111, 9.766, 18.237], [4.577, 5.258, 20.797], [3.107, 5.467, 24.38], [1.737, 1.967, 22.9], [10.799, 8.967, 24.431], [5.873, 0.218, 22.614], [7.446, 3.328, 18.523], [5.724, 2.069, 18.184], [7.69, 7.898, 18.459], [11.122, 7.217, 22.617], [5.769, 2.336, 14.468], [5.874, 7.216, 22.618], [2.034, 0.368, 18.628], [11.123, 3.718, 22.616], [1.991, 1.76, 14.448], [3.107, 1.967, 24.373], [9.559, 1.813, 20.157], [9.653, 3.716, 24.009], [6.99, 1.967, 22.91], [8.351, 3.565, 20.349], [10.799, 5.466, 24.431], [5.889, 8.906, 18.87], [2.323, -0.034, 16.015], [5.873, 3.716, 22.617], [3.149, 0.215, 22.418], [2.799, 5.363, 16.995], [1.738, 5.468, 22.905], [3.107, 8.971, 24.378], [4.401, 3.714, 24.006], [8.358, 1.97, 24.387], [8.401, 3.712, 22.424], [9.628, 9.282, 20.125], [3.474, 3.625, 20.346], [8.52, 7.388, 20.222], [8.401, 0.222, 22.425], [2.048, 1.908, 20.802], [8.4, 7.217, 22.424], [5.548, 8.966, 24.429], [4.401, 0.215, 24.003], [6.797, 0.324, 18.855], [6.987, 5.466, 22.907], [4.828, 3.927, 18.67], [4.402, 7.215, 24.007], [8.358, 8.97, 24.378], [7.168, 8.931, 20.751], [3.151, 3.718, 22.419], [1.873, 9.194, 20.764], [9.652, 7.216, 24.008], [10.801, 1.965, 24.429], [11.122, 0.216, 22.613], [7.427, 5.615, 17.103], [2.072, 3.725, 18.889], [5.548, 1.964, 24.432], [2.403, 7.257, 19.104], [6.779, 1.552, 16.361], [3.346, 0.127, 20.335], [8.358, 5.468, 24.38], [5.326, 6.569, 15.874], [3.844, 1.937, 14.666], [3.15, 7.216, 22.423], [1.738, 8.967, 22.904], [9.653, 0.216, 24.008], [10.89, 9.081, 15.866], [10.309, 6.926, 19.416], [7.15, 2.018, 20.866], [1.68, 5.541, 14.514], [7.748, 5.517, 20.645], [5.098, 6.973, 18.731], [7.525, 7.772, 16.119], [2.0, 5.398, 20.763], [4.061, 4.698, 13.395], [9.331, 7.206, 15.979], [0.546, 2.33, 10.86], [1.18, 9.081, 11.947], [10.376, 9.908, 17.59], [5.13, 7.426, 12.635], [7.297, 7.345, 14.095], [0.798, 8.654, 14.113], [8.907, 4.215, 17.166], [9.644, 2.222, 17.294], [4.582, 8.949, 20.53], [0.755, 2.101, 18.951], [8.626, 9.622, 15.644], [5.062, 5.339, 17.238], [2.48, 5.022, 12.547], [8.667, 1.234, 15.572], [8.659, 3.499, 15.391], [5.901, 3.54, 11.01], [1.598, 3.16, 15.843], [4.049, 1.601, 17.268], [1.619, 3.316, 13.172]]}, "run_times": ["melt and quench of 2 cells with the learned potential PET-MAD, 64 runs (173 atoms): 2,969 to 5,810 s each on 4 vCPUs (AMD EPYC, Intel Xeon).", "r²SCAN relaxation in VASP, 127 runs (173 atoms): 1,730 to 6,597 s each on 16 vCPUs (AMD EPYC, Intel Xeon).", "HSE06 single point in VASP, 4 runs (173 atoms): 1,782 to 3,195 s each on 16 vCPUs (AMD EPYC, Intel Xeon).", "r²SCAN relaxation in VASP, with no result as it passed its time limit: 24,004 s on 16 vCPUs (Intel Xeon)."]}